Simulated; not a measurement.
{"formula": "Cu2MnSnSe2S2", "space_group": "C2", "property": "lattice thermal conductivity", "of": {"temperature_K": 300}, "method": {"name": "the phonons' Boltzmann equation with three-phonon, four-phonon and isotope scattering but none by spins, and wave-like tunnelling between branches, on forces from r²SCAN", "program": "The DFT code, phono3py 4.13 and FourPhonon 1.3, with our own scripts for the force constants", "known_error": "In our test of r²SCAN near 300 K on 44 crystals that are bonded in three dimensions, it lay typically 13% above single crystals' measured values and 50% above polycrystals', and one in ten was off by a factor of 2. None of those was a metal or a magnet, or held hydrogen."}, "notes": ["Se and S are ordered here on sites with like surroundings, over which a real sample may mix them at random. The conductivity is the ordered model's. Scattering by disorder is left out, so the disordered alloy's may be several times lower, above all where it mixes unlike masses.", "The conductivity is a mean over directions, for the perfect lattice as it is at 0 K, whether or not that survives to this temperature.", "The forces are those of the antiferromagnetic state that was calculated, at 0 K. Heat that the spins carry is left out, and so is their scattering of phonons. That scattering would lower the lattice's part, above all where the spins are disordered. In our test at 300 K, MnF₂, MnO and MnTe, and NiO and Fe₂O₃ with a U, came out at 0.7 to 1.4 times their measured conductivities, but Cr₂O₃ at 3.4 times.", "The strongest bonds set the cubic forces' share, which says little of a loosely held atom.", "The carriers' medians are weighted by the heat that each mode carries, and that of the free path needn't be the product of the other two. These medians follow whichever modes still carry the heat, so more scattering can raise them.", "Branches are counted from the lowest at each wavevector.", "The phonons' mesh has 1,210 wavevectors, and a listed mode's share of the heat is that of all its equivalent wavevectors together. The modes nearest Γ also stand for the longer waves that the mesh misses, so their shares, and those of the lowest frequencies, depend on the mesh. The four-phonon rates are sampled at random, so the lifetime and share of a mode that is scattered mostly that way can be far off.", "Tunnelling between branches is in the conductivity, and is left out of the shares of the heat and of the medians.", "The heat capacity and the diffusivity too are the vibrations' alone.", "Wavevectors q are in the reciprocal axes of the conventional cell.", "The values leave out spin–orbit coupling.", "The remaining notes are on the crystal's structure and ground state.", "r²SCAN can choose the wrong magnetic order, or give one to a crystal that really has none."], "caution": "Some of these results are doubtful; see the notes after them.", "structure": {"cell": {"a": 12.428, "b": 5.614, "c": 5.63, "beta": 116.69}, "sites": [["Cu", "4c", 0.2503, 0, 0.2788], ["Mn", "2a", 0, 0.4815, 0], ["Sn", "2b", 0, 0.0066, 0.5], ["Se", "4c", 0.138, 0.746, 0.8919], ["S", "4c", 0.1333, 0.2512, 0.3821]], "relaxed_in": "r²SCAN", "starting_structure": "a calculated one from the Open Quantum Materials Database"}, "values": {"conductivity_W_per_m_K": 4.7, "conductivity_by_axis_W_per_m_K": {"a": 4.7, "b": 4.7, "c": 5.0}, "principal_conductivities_W_per_m_K": [4.4, 4.7, 5.0], "isotopically_pure_conductivity_W_per_m_K": 4.7, "conductivity_in_100_nm_grains_W_per_m_K": 2.1, "conductivity_by_axis_within_one_100_nm_grain_W_per_m_K": {"a": 2.0, "b": 2.2, "c": 2.2}, "frequency_below_which_heat_is_carried_in_100_nm_grains_cm-1": {"50%": 41, "90%": 82}, "percent_of_heat_by_the_lowest_three_branches_in_100_nm_grains": 78, "lattice_thermal_diffusivity_mm2_per_s": 2.7, "isochoric_heat_capacity_MJ_per_m3_K": 1.77, "heat_carriers": {"median_free_path_nm": 150, "median_speed_km_per_s": 2.2, "median_lifetime_ps": 57, "percent_of_heat_capacity_that_carries_half_the_heat": 0.36}, "frequency_below_which_heat_is_carried_cm-1": {"50%": 29, "90%": 61}, "percent_of_heat_by_frequency_cm-1": {"0 to 20": 24, "20 to 30": 29, "30 to 40": 21, "40 to 50": 9, "50 to 60": 7, "60 to 70": 3, "70 to 80": 3, "over 80": 5}, "percent_of_heat_by_branch": {"1": 34, "2": 32, "3": 24, "4": 1, "5": 2, "6": 2, "7 to 24": 6}, "modes_that_carry_the_most_heat": [{"branch": 3, "at": "q = (1/5, 0, 0)", "equivalent_wavevectors": 2, "frequency_cm-1": 25, "speed_km_per_s": 4.1, "lifetime_ps": 130, "percent_of_heat": 3.4}, {"branch": 3, "at": "q = (1/5, 0, −1/11)", "equivalent_wavevectors": 2, "frequency_cm-1": 28, "speed_km_per_s": 4.3, "lifetime_ps": 96, "percent_of_heat": 2.9}, {"branch": 3, "at": "q = (0, 0, 1/11)", "equivalent_wavevectors": 2, "frequency_cm-1": 26, "speed_km_per_s": 4.3, "lifetime_ps": 91, "percent_of_heat": 2.6}, {"branch": 3, "at": "q = (0, 1/11, 0)", "equivalent_wavevectors": 2, "frequency_cm-1": 22, "speed_km_per_s": 4.0, "lifetime_ps": 110, "percent_of_heat": 2.6}, {"branch": 1, "at": "q = (0, 0, 1/11)", "equivalent_wavevectors": 2, "frequency_cm-1": 12, "speed_km_per_s": 2.4, "lifetime_ps": 280, "percent_of_heat": 2.5}, {"branch": 3, "at": "q = (1/5, 1/11, −1/11)", "equivalent_wavevectors": 4, "frequency_cm-1": 38, "speed_km_per_s": 4.4, "lifetime_ps": 44, "percent_of_heat": 2.3}, {"branch": 3, "at": "q = (1/5, 1/11, 0)", "equivalent_wavevectors": 4, "frequency_cm-1": 36, "speed_km_per_s": 4.2, "lifetime_ps": 48, "percent_of_heat": 2.2}, {"branch": 2, "at": "q = (0, 1/11, 1/11)", "equivalent_wavevectors": 4, "frequency_cm-1": 19, "speed_km_per_s": 2.4, "lifetime_ps": 140, "percent_of_heat": 2.2}], "heat_capacity_weighted_anharmonic_linewidth_percent_of_frequency": 3.1, "that_linewidth_without_four_phonon_scattering_percent": 2.0, "cubic_forces_at_classical_thermal_displacements_percent_of_harmonic": 23, "four_phonon_percent_of_heat_carrying_phonons_scattering": 16, "tunnelling_percent_of_conductivity": 2}, "ground_state": {"method": "r²SCAN", "program": "dft", "energy_above_hull_meV_per_atom": 25, "magnetic_order": "antiferromagnetic"}, "notes_on_the_results": {"notes": ["The force constants were fitted to the forces in 86 randomly displaced supercells, without the long-range forces of Born charges, which couldn't be calculated.", "The direction of the lowest principal value lies 16° from the normal to b and c.", "The conductivity would be 20% higher without four-phonon scattering, and unchanged in the relaxation-time approximation.", "Our own correction for the longest sound waves, which phono3py's mesh samples poorly, gives 17% of the conductivity.", "The grains' walls are taken to scatter every phonon. The conductivity in grains includes 0.10 W/(m K) of tunnelling, which was calculated again with the walls' scattering added to the modes' widths. The values by axis within one grain include tunnelling.", "By the fitted force constants, the lowest optical mode at Γ is 62 cm⁻¹, with 46% of its kinetic energy on Cu, 26% on Se, 13% on Sn and 12% on Mn; and the lowest mode of the waves that double the cell, at q = (1/2, 1/2, 1/2), is 46 cm⁻¹, with 54% of its kinetic energy on Cu and 28% on Se. A mode can be low because its atoms are heavy, so these shares needn't show which atom is held most loosely.", "A separate calculation of its harmonic spectrum, by frozen waves, found no imaginary mode at its own wavevectors.", "The remaining notes are on the crystal's structure and ground state.", "Without a U, the gap in r²SCAN of a compound with moments on an open d shell can be several times too narrow."]}, "run_times": {"this_property": ["Drawing of randomly displaced supercells: 1 s on 4 vCPUs (AMD EPYC).", "r²SCAN single point, 90 runs (spin-polarised): from 54 s (48 atoms, 16 k-points) to 5.0 min (80 atoms, 40 k-points) on 16 vCPUs (AMD EPYC), summing to 3.1 h.", "PBEsol+U single point, 4 runs (16 atoms, spin-polarised): from 10 s (25 k-points, light settings) to 24 s (30 k-points) on 4 vCPUs (AMD EPYC), summing to 71 s.", "PBEsol+U single point (16 atoms, 288 k-points, spin-polarised): 32 s on 16 vCPUs (AMD EPYC).", "PBEsol+U search for the lowest filling of the orbitals, 2 runs (16 atoms, 15 k-points, spin-polarised, light settings): 15 to 36 s each on 4 vCPUs (AMD EPYC).", "PBEsol+U relaxation (16 atoms, 120 k-points, spin-polarised, 7 steps): 49 s on 16 vCPUs (AMD EPYC).", "PBEsol+U single point with band energies, 2 runs (16 atoms, 288 k-points, spin-polarised): 29 s (bands at 5 k-points) and 82 s (bands at 183 k-points) on 16 vCPUs (AMD EPYC).", "phono3py and FourPhonon, phonon Boltzmann transport with three-phonon scattering and randomly sampled four-phonon processes, after a fit of force constants to given forces (8 atoms, 1,210 three-phonon q-points): 5.1 min on 16 vCPUs (AMD EPYC).", "Together these used 52 vCPU-hours."]}}